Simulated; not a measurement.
{"material": "amorphous SiO₂/largely crystalline HfO₂ with an oxide layer of Ta, at 10.9×10¹⁴ cations/cm²", "family": "thinner and thicker dipole layers between amorphous silica and largely crystalline hafnia", "design": {"dopant": "Ta", "codopant": null, "share": 50, "cations": 12}, "added_cations_1e14_per_cm2": {"Ta": 10.88}, "method": "Learned potentials made this structure. NEP89 quenched the two films, and PET-MAD relaxed them, and then, with every mass set to 25 u, melted the middle of the stack at 5000 K, held it at 3200 K for 4.5 ps, cooled it to 1400 K in 9 ps and then to 100 K, and relaxed it. r²SCAN at 500 eV (PAW, Γ point, dipole correction) then relaxed it for up to 12 steps, towards 0.12 eV/Å. Atoms tagged 0 stayed where the potentials put them, and those tagged 2 moved as one body. The undoped stacks' and crystalline oxides' values were calculated beforehand in the DFT code, with the same PAW files. A threshold shift is the vacuum step of a blank, which is the same stack with a layer of HfO₂, less this stack's. The blank's layer has as many cations as this one. What HSE06 adds to the blank is taken from a blank with eight. No cell was tested for whether bonds still join the silica to the hafnia.", "check_against_measurements": "At this dose the method failed its check. With La, Al and Y, mean shifts from the blank were 0.37 V off, where predicting no shift gives 0.29, though the three came out in the measured order. From the stack with no layer, which wasn't the check's zero, they were 0.20 V off. The measured values were interpolated or scaled from other doses, and the other elements and quantities are unchecked at this one. Measured with Ta alone, in other stacks: about +0.1 V from a cap of unknown dose (Sato et al., VLSI Symposium 2008).", "limits": "There is no silicon channel, gate metal or fixed charge, and the layer was put at the interface by hand. The potentials have no explicit long-range electrostatics. PET-MAD's energies favour large dipoles more than r²SCAN's do, so it probably exaggerates differences between layers. The slab's free faces can set its gap. The melt's height is fixed by an assumed volume for each oxide, which the added thickness mostly repeats.", "note": "This is one small glass. Its step scatters from glass to glass by 0.6 to 1.2 V, depending on the layer, so only the mean of many is a prediction. A state's shares are as the DFT code divides it among the atoms, and another division would give other shares.", "zero_of_the_shifts": "The blank only adds HfO₂ to HfO₂, which should shift nothing, yet its vacuum step lies 0.41 ± 0.05 V from that of the stack with no layer, for an unknown cause. So the zero of these shifts is unsure by about that much, and those from the blank were mostly more negative than the measured ones. This layer's mean shift is negative from the blank and positive from the stack with no layer, so the calculation doesn't show which way it moves a threshold.", "threshold_shift_of_all_cells_V": {"mean": -0.365, "standard_error": 0.061, "cells": 128, "mean_from_the_stack_with_no_layer": 0.045}, "r2SCAN": {"vacuum_step_hafnia_less_silica_eV": 0.574, "slab_gap_eV": 3.333, "highest_filled_state_shares": {"O": 0.96, "Si": 0.0, "Hf": 0.04, "Ta": 0.0}, "lowest_empty_state_shares": {"O": 0.68, "Si": 0.32, "Hf": 0.0, "Ta": 0.0}, "threshold_shift_V": -2.825, "largest_force_left_eV_per_angstrom": 0.078, "dopants": {"Ta": {"effective_coordination_number": 5.17, "oxygen_bond_angstrom": 1.94, "share_of_its_oxygens_on_Si": 0.3, "share_of_its_oxygens_on_Hf": 0.39}}, "Si_O_Si_bridges": 40, "oxygens_on_one_Si": 15, "O_O_bonds": 0}, "structure_from_the_learned_potentials": {"cell_angstrom": [10.5, 10.5, 31.0], "elements": "O O O O O Si Si Si Si O Si Si O O O O O O O O Si Si O O Si Si O O O O Si O O Si Si O O Si O O Si Si Si Si O Si O O O O O O Si Si O O O Si O O O O O Si O O O O O Si O O Hf O Hf Hf Hf Hf O O O O O O O O O O O Hf O O O O O O O O O O O O O O Hf Hf Hf O O O O O Hf Hf Hf O O O O O Hf Hf Hf Hf Hf Hf O Hf O Hf Hf O O O O O Hf Hf O O Hf O O O O Ta O O O O O Ta O O O Ta Ta O O O O O O O O Ta O O Ta O Ta O O O Ta Ta O Ta O Ta O O O O O Ta", "tags": "011010011110010011100101011000111100001111111011100001110000000000111001221111211121211221222121121212211212212121211212122122221122111121222112111111111111111111111111111111111111111111", "positions_angstrom": [[1.5, 6.109, 8.455], [7.912, 3.353, 15.043], [10.012, 1.229, 11.989], [9.453, 1.032, 5.128], [7.517, 2.286, 12.345], [4.208, 8.184, 6.134], [9.647, 2.476, 5.923], [10.208, 4.787, 10.421], [9.153, 0.076, 11.272], [3.456, 9.497, 10.201], [8.516, 3.436, 8.647], [3.072, 6.487, 8.322], [7.533, 4.379, 7.825], [1.894, 1.649, 18.02], [8.498, 3.562, 5.51], [2.8, 2.696, 7.448], [2.151, 1.761, 9.692], [1.118, 4.135, 10.821], [0.967, 9.942, 13.366], [9.347, 2.106, 7.486], [7.524, 4.675, 6.238], [0.537, 8.684, 12.49], [7.769, 8.031, 7.567], [1.842, 2.196, 12.382], [6.704, 9.218, 7.597], [0.344, 7.139, 8.8], [8.924, 4.431, 11.375], [3.265, 4.152, 5.363], [8.193, 6.123, 5.854], [9.105, 8.671, 5.327], [2.168, 2.846, 10.954], [5.273, 4.248, 15.129], [9.136, 0.504, 9.63], [7.569, 3.499, 11.343], [9.963, 10.041, 5.64], [0.976, 9.902, 5.12], [5.645, 8.907, 6.412], [2.952, 1.328, 8.312], [5.374, 0.467, 11.06], [9.942, 9.152, 11.38], [4.349, 5.439, 14.528], [2.486, 8.228, 10.328], [9.432, 3.751, 15.503], [4.738, 3.773, 12.14], [9.919, 4.059, 8.961], [2.338, 2.895, 5.891], [6.161, 4.303, 11.469], [3.383, 6.928, 9.862], [3.692, 3.43, 10.946], [3.351, 7.867, 7.487], [0.69, 3.065, 5.759], [9.98, 10.101, 7.262], [4.397, 5.188, 6.001], [4.844, 10.203, 9.76], [5.906, 9.198, 9.026], [4.022, 4.929, 13.024], [5.934, 4.643, 5.798], [2.359, 10.478, 5.736], [3.961, 5.355, 7.57], [3.424, 9.337, 5.314], [2.252, 0.192, 7.368], [2.692, 1.472, 5.141], [4.458, 0.77, 8.576], [8.807, 7.499, 6.46], [10.143, 7.243, 7.323], [4.354, 6.725, 5.386], [1.166, 8.43, 9.331], [6.266, 3.503, 17.382], [7.664, 2.804, 9.806], [9.003, 0.622, 8.044], [7.481, 0.161, 7.614], [1.858, 8.027, 11.794], [4.008, 5.009, 25.451], [5.158, 3.258, 25.876], [8.906, 8.837, 21.995], [5.894, 1.764, 18.725], [0.714, 5.071, 21.082], [7.585, 1.438, 21.607], [10.408, 3.267, 25.88], [1.501, 10.339, 22.295], [1.526, 6.625, 22.211], [9.348, 5.911, 21.038], [2.716, 3.265, 25.826], [0.506, 3.491, 19.644], [5.479, 5.009, 24.062], [9.541, 9.027, 15.811], [8.769, 6.592, 18.116], [5.478, 8.51, 24.059], [10.405, 10.266, 25.874], [5.592, 8.422, 21.398], [7.963, 10.265, 25.825], [8.005, 8.514, 23.868], [5.479, 1.512, 24.057], [4.091, 9.79, 21.793], [2.713, 10.262, 25.822], [9.233, 2.583, 21.135], [1.029, 3.378, 22.297], [2.757, 1.517, 23.867], [5.092, 2.447, 13.037], [2.756, 8.516, 23.862], [4.628, 1.578, 16.011], [5.155, 10.261, 25.872], [5.153, 6.759, 25.874], [5.647, 5.169, 20.764], [7.759, 4.974, 17.632], [1.344, 10.267, 24.349], [0.464, 1.534, 21.59], [8.006, 5.013, 23.87], [10.404, 6.763, 25.876], [2.684, 4.666, 20.442], [7.961, 6.768, 25.825], [2.073, 4.336, 17.64], [6.597, 3.261, 24.35], [3.92, 1.402, 21.905], [1.347, 3.268, 24.351], [3.32, 7.16, 17.96], [6.826, 6.907, 22.254], [8.008, 1.516, 23.869], [6.333, 6.388, 17.05], [7.965, 3.265, 25.827], [4.009, 5.104, 21.834], [4.006, 8.51, 25.448], [9.256, 8.514, 25.453], [7.485, 5.013, 21.418], [6.593, 6.761, 24.35], [9.259, 5.013, 25.454], [2.712, 6.766, 25.818], [4.011, 1.511, 25.45], [8.15, 8.302, 20.288], [9.374, 2.414, 18.99], [6.594, 10.262, 24.35], [0.228, 8.516, 24.063], [4.226, 3.253, 22.429], [6.977, 3.269, 22.281], [3.982, 7.237, 21.721], [7.756, 7.342, 14.807], [9.26, 1.516, 25.454], [2.291, 8.557, 21.593], [0.229, 1.52, 24.063], [2.757, 5.011, 23.865], [1.342, 6.765, 24.347], [7.108, 9.303, 16.364], [2.427, 1.8, 20.683], [0.227, 5.015, 24.061], [5.606, 1.455, 20.786], [6.236, 0.842, 12.761], [7.707, 10.308, 11.986], [7.241, 1.404, 17.004], [7.746, 1.311, 19.546], [6.908, 0.931, 14.615], [5.101, 6.867, 14.468], [8.382, 0.174, 15.976], [2.16, 1.033, 14.826], [10.466, 8.816, 18.368], [2.401, 9.348, 19.529], [9.642, 7.308, 15.159], [6.23, 2.674, 15.636], [9.296, 3.53, 17.171], [4.741, 0.236, 18.324], [0.105, 3.079, 14.649], [9.478, 0.791, 14.591], [5.21, 8.405, 19.464], [0.15, 8.405, 21.075], [0.836, 6.291, 19.3], [4.54, 8.918, 16.288], [2.131, 6.088, 17.078], [4.672, 10.348, 13.821], [7.947, 4.169, 19.427], [2.475, 3.094, 19.073], [10.082, 6.376, 10.041], [9.797, 7.436, 19.45], [9.301, 5.372, 15.537], [4.297, 2.974, 18.97], [9.321, 0.223, 22.01], [3.687, 0.122, 15.384], [0.894, 10.458, 18.117], [10.404, 7.517, 13.463], [3.89, 9.059, 18.298], [6.854, 9.986, 22.202], [6.171, 7.72, 15.82], [0.132, 0.808, 19.709], [9.8, 0.768, 17.328], [3.038, 5.693, 15.469], [0.684, 6.966, 16.326], [2.361, 9.851, 16.947], [0.595, 1.355, 13.642]]}, "structure_after_r2SCAN": {"cell_angstrom": [10.5, 10.5, 31.0], "elements": "O O O O O Si Si Si Si O Si Si O O O O O O O O Si Si O O Si Si O O O O Si O O Si Si O O Si O O Si Si Si Si O Si O O O O O O Si Si O O O Si O O O O O Si O O O O O Si O O Hf O Hf Hf Hf Hf O O O O O O O O O O O Hf O O O O O O O O O O O O O O Hf Hf Hf O O O O O Hf Hf Hf O O O O O Hf Hf Hf Hf Hf Hf O Hf O Hf Hf O O O O O Hf Hf O O Hf O O O O Ta O O O O O Ta O O O Ta Ta O O O O O O O O Ta O O Ta O Ta O O O Ta Ta O Ta O Ta O O O O O Ta", "tags": "011010011110010011100101011000111100001111111011100001110000000000111001221111211121211221222121121212211212212121211212122122221122111121222112111111111111111111111111111111111111111111", "positions_angstrom": [[1.5, 6.109, 8.455], [8.342, 3.404, 14.923], [10.288, 1.323, 11.873], [9.453, 1.032, 5.128], [7.666, 2.416, 12.342], [4.208, 8.184, 6.134], [9.647, 2.476, 5.923], [10.283, 4.855, 10.339], [9.352, 0.164, 11.272], [3.524, 9.525, 10.211], [8.58, 3.47, 8.617], [3.072, 6.487, 8.322], [7.533, 4.379, 7.825], [2.459, 1.763, 17.809], [8.498, 3.562, 5.51], [2.8, 2.696, 7.448], [2.186, 1.786, 9.684], [1.187, 4.189, 10.72], [1.324, 10.045, 13.224], [9.347, 2.106, 7.486], [7.524, 4.675, 6.238], [0.753, 8.765, 12.476], [7.769, 8.031, 7.567], [2.111, 2.333, 12.316], [6.704, 9.218, 7.597], [0.38, 7.191, 8.784], [9.014, 4.497, 11.288], [3.265, 4.152, 5.363], [8.193, 6.123, 5.854], [9.105, 8.671, 5.327], [2.284, 2.954, 10.857], [5.675, 4.322, 14.918], [9.227, 0.495, 9.609], [7.676, 3.561, 11.282], [9.963, 10.041, 5.64], [0.976, 9.902, 5.12], [5.645, 8.907, 6.412], [2.952, 1.328, 8.312], [5.555, 0.47, 10.988], [10.109, 9.221, 11.413], [4.694, 5.521, 14.393], [2.574, 8.247, 10.286], [9.83, 3.855, 15.391], [4.855, 3.857, 11.956], [9.967, 4.155, 8.859], [2.338, 2.895, 5.891], [6.276, 4.374, 11.283], [3.446, 6.931, 9.83], [3.779, 3.595, 10.754], [3.351, 7.867, 7.487], [0.69, 3.065, 5.759], [9.98, 10.101, 7.262], [4.397, 5.188, 6.001], [4.907, 10.222, 9.756], [5.907, 9.172, 9.006], [4.241, 5.005, 12.915], [5.934, 4.643, 5.798], [2.359, 10.478, 5.736], [3.961, 5.355, 7.57], [3.424, 9.337, 5.314], [2.252, 0.192, 7.368], [2.692, 1.472, 5.141], [4.458, 0.77, 8.576], [8.807, 7.499, 6.46], [10.143, 7.243, 7.323], [4.354, 6.725, 5.386], [1.255, 8.461, 9.277], [6.83, 3.674, 17.256], [7.797, 2.783, 9.782], [9.003, 0.622, 8.044], [7.481, 0.161, 7.614], [1.974, 7.997, 11.736], [4.749, 5.101, 25.296], [5.899, 3.35, 25.721], [9.599, 8.936, 21.836], [6.459, 1.833, 18.646], [1.405, 5.137, 20.934], [8.258, 1.539, 21.463], [11.149, 3.36, 25.725], [2.228, 10.458, 22.126], [2.258, 6.671, 22.036], [10.054, 6.012, 20.816], [3.457, 3.358, 25.672], [1.165, 3.592, 19.5], [6.22, 5.102, 23.907], [9.963, 9.184, 15.832], [9.362, 6.82, 17.877], [6.219, 8.603, 23.905], [11.146, 10.359, 25.72], [6.3, 8.514, 21.242], [8.704, 10.358, 25.671], [8.746, 8.607, 23.713], [6.22, 1.605, 23.902], [4.832, 9.88, 21.687], [3.454, 10.355, 25.668], [9.896, 2.721, 21.006], [1.72, 3.466, 22.133], [3.498, 1.61, 23.713], [5.174, 2.479, 12.761], [3.497, 8.609, 23.708], [4.987, 1.747, 15.907], [5.896, 10.354, 25.718], [5.894, 6.852, 25.72], [6.338, 5.265, 20.635], [8.297, 5.186, 17.473], [2.085, 10.36, 24.195], [1.139, 1.627, 21.381], [8.748, 5.106, 23.716], [11.145, 6.856, 25.721], [3.339, 4.767, 20.252], [8.702, 6.86, 25.671], [2.742, 4.4, 17.469], [7.338, 3.354, 24.196], [4.542, 1.467, 21.757], [2.088, 3.36, 24.197], [3.941, 7.23, 17.801], [7.586, 7.022, 22.092], [8.749, 1.609, 23.714], [6.796, 6.519, 16.913], [8.706, 3.357, 25.672], [4.669, 5.181, 21.666], [4.747, 8.603, 25.294], [9.997, 8.607, 25.299], [8.17, 5.115, 21.27], [7.334, 6.854, 24.196], [10.0, 5.106, 25.3], [3.453, 6.859, 25.664], [4.752, 1.604, 25.296], [8.84, 8.409, 20.114], [9.942, 2.644, 18.871], [7.336, 10.355, 24.195], [0.969, 8.609, 23.909], [4.893, 3.328, 22.24], [7.658, 3.369, 22.126], [4.724, 7.318, 21.594], [8.185, 7.478, 14.706], [10.001, 1.609, 25.3], [3.016, 8.626, 21.483], [0.97, 1.612, 23.909], [3.498, 5.104, 23.711], [2.083, 6.858, 24.192], [7.479, 9.426, 16.145], [3.075, 1.867, 20.482], [0.968, 5.108, 23.907], [6.265, 1.507, 20.68], [6.385, 0.936, 12.704], [7.901, 10.433, 11.964], [7.641, 1.48, 16.905], [8.38, 1.485, 19.399], [7.18, 1.089, 14.522], [5.532, 6.909, 14.272], [8.715, 0.29, 15.82], [2.454, 1.091, 14.796], [11.138, 8.98, 18.286], [3.185, 9.241, 19.539], [10.05, 7.441, 15.231], [6.639, 2.821, 15.566], [9.797, 3.655, 17.047], [5.28, 0.335, 18.22], [0.482, 3.176, 14.522], [9.772, 0.847, 14.38], [5.938, 8.49, 19.294], [0.824, 8.443, 20.929], [1.479, 6.36, 18.991], [5.0, 9.029, 16.146], [2.609, 6.205, 17.087], [4.975, 10.421, 13.764], [8.611, 4.365, 19.27], [3.106, 3.175, 18.89], [10.121, 6.451, 10.024], [10.442, 7.548, 19.284], [9.604, 5.474, 15.497], [4.936, 3.09, 18.851], [10.028, 0.323, 21.808], [4.039, 0.255, 15.376], [1.298, 10.694, 17.811], [10.704, 7.629, 13.504], [4.523, 9.094, 18.222], [7.588, 10.065, 22.04], [6.56, 7.79, 15.631], [0.707, 0.954, 19.476], [10.239, 0.98, 17.078], [3.462, 5.832, 15.383], [1.167, 7.033, 16.22], [2.877, 9.926, 16.891], [0.926, 1.437, 13.553]]}, "run_times": ["melt and quench of 2 cells with the learned potential PET-MAD, 64 runs (186 atoms): 2,757 to 5,511 s each on 4 vCPUs (AMD EPYC, Intel Xeon).", "r²SCAN relaxation, 128 runs (186 atoms): 140 to 1,916 s each on 16 vCPUs (AMD EPYC, Intel Xeon).", "HSE06 single point, 4 runs (186 atoms): 699 to 1,373 s each on 16 vCPUs (AMD EPYC, Intel Xeon)."]}